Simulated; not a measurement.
{"material": "amorphous In₇₉Sn₁₁Al₁₀ oxide", "family": "amorphous oxide semiconductors", "design": {"base": "In", "second": "Sn", "second_percent": 11, "third": "Al", "third_percent": 10, "fourth": null, "fourth_percent": 0}, "nominal_atomic_percent": {"Al": 3.91, "In": 30.92, "O": 60.86, "Sn": 4.31}, "method": "One cell of this glass, which learned potentials quenched from the melt and DFT then relaxed. One cell's values scatter about the glass's. Springs kept the hot anions from pairing. So fast a quench leaves more disorder than a real glass has, and the composition may really crystallise or unmix. VASP then calculated the cells in r²SCAN+rVV10 at one k-point, without spin. A cell counts as relaxed if no force is over 0.15 eV/Å. A learned potential proposes how the ions follow a strain or a field, and directions in which it slides are pinned. That can leave one cell's modulus a fifth too high. The moduli are Voigt's averages, an upper bound. Neighbours are counted within 1.32 times the cation's usual distance to its three nearest anions, and their means are over the cations. The mean bond length averages each kind of bond's median. The formation energy is from the elements' crystals and molecules, whose runs had their own cutoff and k-meshes, with no correction. The electrons' responses are plain r²SCAN's. ε∞ is from our DFT code, by perturbation theory on a 3×3×3 mesh, with the cells as VASP had relaxed them. The ions' part of κ is VASP's, with Born charges from a finite field at one k-point. The spectrum is VASP's, of independent electrons on a 3×3×3 mesh, with the empty bands raised by HSE06's shift. Tauc's line is fitted where α is 30,000 to 200,000 per cm, and no gap is given where it ends well below the cells' lowest transitions. The index is at 633 nm, from our DFT code's ε∞, with that spectrum's dispersion.", "check_against_measurements": {"summary": "Against measurements on dense films and bulk glasses of oxides and oxynitrides, this method's mean error, and its root-mean-square error in a change, were: density 1% low and 5% (45 cases); Young's modulus 18% low and 21% (29 cases); index 1% high and 3% (34 cases); dielectric constant κ 3% low and 37% (76 cases); Tauc gap 13% low and 23% (31 cases, and 1 with no value). Over amorphous materials of all sorts, they were 1% high and 2% for 50 bond lengths, and 1% high and 13% for 53 coordination numbers. No formation energy or thermal conductivity was compared. Those cases had ε∞ from VASP's finite field at one k-point, so the index and κ with our DFT code's ε∞ haven't been compared with measurements.", "properties": {"density": {"bar": "met", "least_change_taken_as_resolved": "12%"}, "Young's modulus": {"bar": "missed, with an error in a change of 21% (23% among films), against a bar of 11% and 64% for predicting no change", "least_change_taken_as_resolved": "26%"}, "refractive index": {"bar": "missed, with an error in a change of 4.1% among films, against a bar of 3.5% and 19% for predicting no change", "least_change_taken_as_resolved": "7%"}, "dielectric constant κ": {"bar": "missed, with an error in a change of 37% (45% among films), against a bar of 15% and 90% for predicting no change", "least_change_taken_as_resolved": "57%"}, "mean bond length": {"bar": "missed, with an error in a change of 2.7% among films, against a bar of 2% and 22% for predicting no change", "least_change_taken_as_resolved": "4%"}, "mean coordination number": {"bar": "missed, with an error in a change of 13% (15% among films), against a bar of 10% and 69% for predicting no change", "least_change_taken_as_resolved": "17%"}}}, "atoms_in_the_cell": {"Al": 4, "In": 30, "O": 59, "Sn": 4}, "density_g_per_cm3": 6.583, "youngs_modulus_gpa": 114.514, "mean_coordination": 5.605, "mean_bond_length_angstrom": 2.111, "formation_energy_ev_per_atom": -1.929, "static_dielectric_constant": 15.196, "refractive_index": 2.137, "bulk_modulus_gpa": 127.542, "shear_modulus_gpa": 42.401, "electronic_dielectric_constant": 4.316, "hse06_gap_between_levels_at_gamma_ev": 2.371, "failures": [], "structure_from_the_learned_potential": {"cubic_cell_side_angstrom": 10.799, "positions_angstrom": {"Al": [[5.59, 4.137, 10.138], [8.643, 5.867, 5.989], [6.565, 2.461, 4.9], [1.779, 9.505, 3.904]], "In": [[1.265, 7.541, 0.561], [6.67, 6.71, 8.389], [10.567, 5.969, 8.265], [8.276, 1.677, 0.228], [4.777, 9.357, 5.936], [3.363, 7.059, 7.64], [4.606, 7.068, 0.16], [3.361, 6.95, 3.362], [9.513, 9.232, 1.246], [6.094, 4.256, 2.279], [6.66, 9.915, 9.341], [3.719, 9.708, 1.697], [7.986, 8.767, 5.987], [10.749, 6.611, 3.846], [10.329, 10.504, 9.149], [2.883, 4.192, 1.138], [6.928, 10.598, 3.048], [1.475, 4.526, 5.738], [1.728, 1.205, 6.724], [4.676, 1.588, 0.5], [5.042, 1.527, 7.46], [0.642, 8.947, 6.594], [0.141, 2.998, 9.344], [3.265, 3.984, 8.431], [3.121, 10.227, 9.275], [3.717, 1.778, 4.178], [9.342, 5.582, 1.052], [1.084, 1.233, 1.261], [5.288, 5.171, 5.754], [8.852, 0.949, 6.714]], "O": [[3.147, 8.568, 10.64], [2.819, 0.468, 0.355], [3.021, 1.913, 8.175], [7.073, 2.017, 6.54], [7.363, 4.743, 6.426], [9.428, 2.162, 4.933], [6.67, 9.869, 7.214], [6.272, 8.908, 4.498], [5.832, 1.108, 4.101], [9.01, 3.502, 1.029], [3.335, 5.204, 6.602], [8.014, 1.747, 8.902], [6.261, 7.978, 9.932], [5.492, 7.025, 6.703], [10.37, 5.549, 5.906], [10.418, 1.282, 10.52], [1.275, 3.2, 0.355], [1.86, 5.688, 4.047], [8.582, 7.0, 7.412], [1.259, 7.308, 7.685], [9.438, 4.183, 8.459], [0.363, 8.432, 4.619], [0.169, 10.274, 2.444], [5.019, 3.188, 5.351], [3.101, 8.541, 4.905], [8.23, 7.008, 4.698], [5.536, 10.721, 1.392], [9.941, 4.926, 3.054], [0.955, 10.715, 5.194], [10.623, 1.552, 7.717], [6.402, 2.827, 0.424], [8.617, 10.454, 4.862], [2.734, 6.197, 1.283], [0.283, 2.122, 2.946], [10.738, 6.069, 10.335], [5.136, 5.164, 0.747], [7.356, 3.492, 3.705], [5.072, 0.454, 9.351], [4.956, 7.924, 2.137], [2.076, 2.644, 5.268], [3.94, 3.33, 10.315], [1.429, 10.263, 8.071], [4.216, 5.874, 9.16], [7.061, 5.001, 9.492], [5.527, 3.408, 8.333], [2.799, 0.123, 3.204], [4.12, 2.942, 2.344], [8.546, 1.096, 2.365], [9.543, 9.736, 7.316], [1.243, 4.303, 8.028], [0.154, 9.117, 10.547], [5.305, 5.887, 3.78], [3.931, 0.503, 6.024], [3.973, 8.981, 7.845], [8.381, 10.314, 10.445], [10.311, 7.336, 1.873], [7.819, 8.879, 2.325], [7.449, 5.956, 1.939], [2.136, 8.47, 2.449]], "Sn": [[10.21, 0.534, 3.952], [9.268, 3.092, 3.024], [7.585, 3.539, 8.092], [6.743, 7.374, 3.155]]}}, "structure_relaxed_by_dft": {"cubic_cell_side_angstrom": 10.784, "positions_angstrom": {"Al": [[5.572, 4.153, 10.113], [8.62, 5.86, 5.98], [6.553, 2.455, 4.887], [1.722, 9.511, 3.862]], "In": [[1.267, 7.54, 0.559], [6.643, 6.696, 8.384], [10.551, 5.944, 8.235], [8.267, 1.669, 0.231], [4.757, 9.351, 5.915], [3.372, 7.057, 7.636], [4.61, 7.067, 0.172], [3.349, 6.951, 3.363], [9.512, 9.235, 1.267], [6.09, 4.251, 2.266], [6.661, 9.91, 9.345], [3.717, 9.704, 1.69], [7.971, 8.751, 5.989], [10.706, 6.614, 3.839], [10.321, 10.477, 9.139], [2.871, 4.186, 1.141], [6.916, 10.572, 3.046], [1.473, 4.527, 5.729], [1.722, 1.198, 6.715], [4.677, 1.597, 0.496], [5.059, 1.489, 7.457], [0.669, 8.925, 6.573], [0.149, 2.971, 9.337], [3.271, 3.959, 8.401], [3.119, 10.23, 9.259], [3.709, 1.777, 4.173], [9.326, 5.577, 1.037], [1.095, 1.213, 1.277], [5.277, 5.168, 5.737], [8.811, 0.917, 6.727]], "O": [[3.161, 8.559, 10.609], [2.826, 0.473, 0.354], [3.016, 1.882, 8.177], [7.056, 2.024, 6.531], [7.342, 4.737, 6.42], [9.389, 2.167, 4.943], [6.681, 9.915, 7.213], [6.261, 8.888, 4.505], [5.82, 1.097, 4.096], [8.986, 3.496, 1.032], [3.334, 5.2, 6.594], [7.983, 1.721, 8.89], [6.271, 7.974, 9.932], [5.494, 7.034, 6.674], [10.346, 5.533, 5.912], [10.405, 1.267, 10.526], [1.269, 3.185, 0.36], [1.847, 5.695, 4.044], [8.553, 6.992, 7.401], [1.272, 7.273, 7.657], [9.429, 4.153, 8.448], [0.323, 8.432, 4.61], [0.193, 10.24, 2.499], [5.006, 3.189, 5.321], [3.055, 8.543, 4.906], [8.224, 6.99, 4.674], [5.546, 10.704, 1.374], [9.931, 4.919, 3.048], [0.945, 10.707, 5.183], [10.597, 1.53, 7.713], [6.398, 2.835, 0.414], [8.584, 10.434, 4.853], [2.726, 6.193, 1.273], [0.275, 2.118, 2.946], [10.706, 6.094, 10.299], [5.118, 5.162, 0.749], [7.346, 3.475, 3.691], [5.075, 0.461, 9.352], [4.95, 7.925, 2.15], [2.066, 2.643, 5.255], [3.927, 3.339, 10.296], [1.431, 10.234, 8.056], [4.274, 5.867, 9.135], [7.063, 4.989, 9.482], [5.514, 3.4, 8.316], [2.781, 0.139, 3.182], [4.114, 2.93, 2.335], [8.543, 1.072, 2.356], [9.54, 9.692, 7.302], [1.246, 4.284, 8.018], [0.213, 9.169, 10.584], [5.302, 5.877, 3.766], [3.915, 0.508, 6.011], [3.989, 8.98, 7.834], [8.392, 10.285, 10.428], [10.29, 7.329, 1.861], [7.798, 8.86, 2.303], [7.438, 5.948, 1.921], [2.132, 8.462, 2.434]], "Sn": [[10.178, 0.543, 3.968], [9.259, 3.088, 3.024], [7.574, 3.525, 8.082], [6.736, 7.361, 3.149]]}}, "run_times": ["r²SCAN response to a field in our DFT code, 4 runs (97 to 100 atoms): 26 to 32 s each on one H100."]}